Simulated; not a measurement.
{"formula": "Ba2AlSn2", "space_group": "C2/m", "property": "pair of antisites", "of": {"defect": "Al and Sn on each other's sites", "charge": 0}, "method": {"name": "r²SCAN supercell, relaxed in a fixed cell", "program": "dft", "known_error": "It wasn't checked against measurement; in our tests larger cells changed it by up to 0.52 eV, and may change it by more where the two atoms aren't neighbours or leave their sites."}, "notes": ["Two nearby atoms of unlike elements, from among Al, Ba and Sn, were exchanged in a supercell of 50 atoms that repeats every 12.6 Å, and all atoms were relaxed in the fixed cell.", "An element's sites are numbered in the order in which the structure lists them.", "The values leave out spin–orbit coupling."], "values": {"energy_to_exchange_two_nearby_atoms_eV": 0.16}, "structure": {"cell": {"a": 13.147, "b": 4.63, "c": 12.56, "beta": 108.87}, "sites": [["Ba", "4i", 0.0888, 0, 0.4065], ["Ba", "4i", 0.3058, 0, 0.8609], ["Al", "4i", 0.4193, 0, 0.1827], ["Sn", "4i", 0.0385, 0, 0.9045], ["Sn", "4i", 0.3502, 0, 0.3571]], "relaxed_in": "r²SCAN", "starting_structure": "a calculated one from the Alexandria database"}, "ground_state": {"method": "r²SCAN", "program": "dft", "energy_above_hull_meV_per_atom": 64, "magnetic_order": "none"}, "notes_on_the_results": {"notes": ["The cheapest pair that stays exchanged is Al–Sn1 (2.69 Å), whose exchange takes 0.16 eV.", "The mean distance to the atoms that were nearest to each site goes from 2.67 to 2.81 Å with Sn on Al's site (1 Al and 2 Sn, which end at 2.71 to 2.89 Å) and from 2.76 to 2.66 Å with Al on Sn1's site (2 Sn and 1 Al, which end at 2.56 to 2.72 Å).", "A learned potential (PET-OMat) gave DFT its first guesses, and found no other low minimum by pushing the atoms around this pair, leaving aside any in which it goes back. Also relaxed: Al–Sn2 (2.63 Å), 0.62 eV higher; Al–Ba1 (5.89 Å) from a pushed guess, 1.48 eV higher; Al–Ba1 (5.89 Å) from its first guess, 1.52 eV higher; Al–Ba1 (5.69 Å) from a pushed guess, 1.82 eV higher; Al–Ba1 (5.69 Å) from its first guess, 2.02 eV higher; Ba2–Sn2 (6.07 Å) from a pushed guess, 2.41 eV higher; another Ba2–Sn2 (6.07 Å) from a pushed guess, 2.41 eV higher; Ba1–Sn1 (5.94 Å), 2.43 eV higher; Ba2–Sn2 (6.07 Å) from its first guess, 2.53 eV higher; another Ba2–Sn2 (6.07 Å) from its first guess, 2.53 eV higher; Ba2–Sn1 (5.94 Å), 2.71 eV higher; Ba1–Sn1 (6.12 Å), 3.80 eV higher; and 1 more. Part of that comparison is only on the relaxation's coarser k-points. Al–Ba1 (3.76 Å), Al–Ba2 (3.83 Å), Al–Ba2 (3.66 Å), Ba1–Sn2 (3.78 Å), Ba1–Sn1 (3.72 Å), Ba2–Sn1 (3.78 Å), Ba2–Sn1 (3.73 Å) and Ba2–Sn2 (3.67 Å) don't count, since on relaxing one of the two atoms goes back to its own site. Al–Ba1 (5.89 Å), which is much dearer, fails a check, so its own energy is unsure. Of the 23 atoms over 5.1 Å away, it moves 2 by more than the 0.5 Å that is allowed. The largest such move is Sn's 0.74 Å, so the supercell may be too small for it, or the crystal unstable. Further pairs were relaxed only with that potential, which puts Ba1–Sn2 (3.64 Å), Ba1–Sn2 (3.68 Å), Al–Ba2 (6.01 Å) and Ba2–Sn1 (6.15 Å) higher, though it can misrank them, but can't rule out Ba2–Sn2 (6.00 Å)."]}, "run_times": {"this_property": ["The learned potential PET-OMat, relaxations of a supercell with an antisite pair, 2 runs (50 atoms): 65 s (12 defect positions) and 2.1 min (11 defect positions) on 16 vCPUs (AMD EPYC).", "r²SCAN relaxation in a fixed cell, 22 runs (50 atoms, 12 k-points): from 34 s (8 steps) to 8.5 min (20 steps) on 16 vCPUs, summing to 62 min.", "r²SCAN single point, 4 runs: from 62 s (10 atoms, 480 k-points) to 6.0 min (50 atoms, 96 k-points) on 16 vCPUs (Intel Xeon), summing to 16 min.", "r²SCAN single point (10 atoms, 60 k-points): 18 s on 4 vCPUs (Intel Xeon).", "Together these used 22 vCPU-hours.", "Its runs, timed or not, include those on the perfect crystal."]}}